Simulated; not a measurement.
{"subject": "Diffusion of W along the coincidence interface of Rh(111) with Ti-terminated TiN(111)", "series": ["Solutes and the host's own atoms diffusing along the coincidence interface of Rh(111) with Ti-terminated TiN(111), in which the moving element changes", "Diffusion of W along interfaces of Rh (fcc), in which the liner or cap changes"], "method": "Plane-wave PAW r²SCAN, at a cutoff of 510 eV, with no spin–orbit coupling, zero-point energy, tunnelling or entropy. The periodic cell has 187 sites and one defect, 10.7 Å from its images. Its size is fixed, as are the atoms at its second interface, 13.2 Å away through the Rh and 9.4 Å on the other side. The perfect crystal's cell has 108 sites, and meshes that are about as dense. A learned potential proposed the defect's forms and the hops between them, some of several atoms at once, from 4.5 Å into the Rh, where heights are negative, to 1.0 Å beyond the interface. The guest wasn't tried on the sites of the TiN or inside that, where it may lie lower. An optimiser of ours then relaxed on r²SCAN's forces the forms that might be lowest, and the forms and saddles of the lowest routes, aiming at 0.03 eV/Å, on 4 k-points and with a Gaussian smearing of 0.25 eV. Those runs had no spin. It passed by those of the host's hops that the potential, corrected by the case's DFT results, put about 0.3 eV or more under their route's top. Hops in which atoms pass from site to site in a ring round the cell were left out. Each relaxed hop was traced from end to end, in steps that move no atom by more than about 1 Å, so a short one may have no points but its ends and its top. No frequencies were calculated. Each energy is a single point on 25 k-points, with a search for lower electronic states, extrapolated from a smearing of 0.15 eV. There the program solves a few k-points and interpolates to the rest, and the search's trials take a coarser mesh. The other methods are such single points on r²SCAN's deciding structures, on 25 k-points, scaled to their own volume of Rh: PBEsol (480 eV, lengths × 0.9943) and RPBE (480 eV, lengths × 1.0142). Lengths, charges and moments are r²SCAN's. A route is a chain of hops that carries W on without end, at least partly along the named direction, and its migration barrier is its highest point over that defect's lowest form. A guest and its vacancy or extra atom travel together, within about half the cell's width, so routes on which they part are left out. Each activation energy counts from the lowest state in its own cell, so where the interface binds the mover it can have a higher one than the crystal and still carry more. An activation energy adds the cost of forming that defect from the lowest state of W in the same cell, with the host's atoms taken from or given to the perfect crystal.", "known_errors": "In random cases without a gap, a second search, twice as hard and on another potential, changed the easiest direction's value by 0.03 eV on average (2% of the mean value), and by over 0.1 eV in 4 of 32, and the other direction's by 0.02 eV on average (1% of the mean value), and by over 0.1 eV in 3 of 32. In tests, mostly of metals' grain boundaries, a new search in a cell of about twice the area changed the easiest direction's value by 0.15 eV on average (8% of the mean value), and by over 0.1 eV in 7 of 12, and the other direction's by 0.13 eV on average (6% of the mean value), and by over 0.1 eV in 3 of 11. One ordered boundary or interface at 0 K isn't a real one, which is more disordered and has many routes.", "lab_check": "This sort missed its lab check, of activation energies along wires' interfaces. Differences between liners or caps were off by 0.39 eV, or 128% of their measured size. Real liners and caps are often amorphous, and ours are crystals.", "clean_interface": {"method": "r²SCAN", "surface_cells_of_wire_and_partner": [16, 13], "angle_between_their_shortest_lattice_vectors_deg": 13.9, "wire_strain_percent": 0, "partner_principal_strains_percent": [-0.4, -0.4], "wire_thickness_A": 13.2, "partner_thickness_A": 9.4, "wire_atoms_in_a_full_layer": 16, "wire_atoms_added_at_the_interface": 0, "wires_outer_layers": [{"atoms": 16, "spacing_from_the_partners_first_layer_A": 2.15}], "pairs_across_the_interface": {"Rh-N": {"shortest_A": 3.32}, "Rh-Ti": {"shortest_A": 2.34, "within_3.62_A": {"pairs_per_nm2": 54.0, "mean_A": 2.91}}}, "work_of_separation_J_m2": 5.56, "work_of_parting_one_layer_within_the_wire_J_m2": 3.4, "found_by": "learned potentials' searches over translations and the number of the wire's atoms, with the lowest forms relaxed in r²SCAN. The orientation and termination were chosen, and the interface was kept sharp."}, "doubts": ["Some of these results are doubtful; see the notes after them."], "in_the_perfect_crystal": [{"defect": "W on a site", "searched": {"PET-MAD": {"starts": 5, "forms": 1}, "r²SCAN": {"forms": 1}}, "forms": [{"form": "A", "W": {"neighbours_A": {"Rh": [2.67, 2.67, 2.67, 2.67, 2.67, 2.67, 2.67, 2.67, 2.67, 2.67, 2.67, 2.67]}, "next_atom_beyond_those_A": 3.8, "Voronoi_volume_A3": 13.5, "from_the_nearest_Rh_site_A": 0.0, "Bader_charge_e": 1.19}, "over_the_lowest_form_eV": {"r²SCAN": 0.0}}], "lowest_form_over_the_lowest_state_of_W_here_eV": {"r²SCAN": 0.0, "PBEsol": 0.0, "RPBE": 0.0}}, {"defect": "W in place of Rh, with one Rh vacancy", "searched": {"PET-MAD": {"starts": 20, "forms": 6, "paths": 12}, "r²SCAN": {"forms": 3, "paths": 1}}, "forms": [{"form": "A", "W": {"neighbours_A": {"Rh": [2.65, 2.65, 2.65, 2.65, 2.67, 2.67, 2.68, 2.69, 2.69, 2.69, 2.69, 2.72]}, "next_atom_beyond_those_A": 3.78, "Voronoi_volume_A3": 13.5, "from_the_nearest_Rh_site_A": 0.04, "Bader_charge_e": 1.2}, "emptiest_Rh_site_before_it_was_emptied": {"neighbours_A": {"Rh": [2.69, 2.69, 2.69, 2.69, 2.69, 2.69, 2.69, 2.69, 2.69, 2.69, 2.69, 2.69]}, "next_atom_beyond_those_A": 3.8, "Voronoi_volume_A3": 13.7}, "nearest_atom_to_that_site_now_A": 2.64, "W_to_that_A": 5.33, "over_the_lowest_form_eV": {"r²SCAN": 0.0}}, {"form": "B", "W": {"neighbours_A": {"Rh": [2.67, 2.67, 2.67, 2.67, 2.67, 2.67, 2.67, 2.67, 2.67, 2.67, 2.67, 2.67]}, "next_atom_beyond_those_A": 3.8, "Voronoi_volume_A3": 13.5, "from_the_nearest_Rh_site_A": 0.0, "Bader_charge_e": 1.19}, "emptiest_Rh_site_before_it_was_emptied": {"neighbours_A": {"Rh": [2.69, 2.69, 2.69, 2.69, 2.69, 2.69, 2.69, 2.69, 2.69, 2.69, 2.69, 2.69]}, "next_atom_beyond_those_A": 3.8, "Voronoi_volume_A3": 13.7}, "nearest_atom_to_that_site_now_A": 2.63, "W_to_that_A": 7.11, "over_the_lowest_form_eV": {"r²SCAN": 0.05}}, {"form": "C", "W": {"neighbours_A": {"Rh": [2.62, 2.62, 2.62, 2.62, 2.67, 2.67, 2.67, 2.69, 2.69, 2.69, 2.69]}, "next_atom_beyond_those_A": 3.75, "Voronoi_volume_A3": 14.3, "from_the_nearest_Rh_site_A": 0.04, "Bader_charge_e": 1.18}, "emptiest_Rh_site_before_it_was_emptied": {"neighbours_A": {"Rh": [2.69, 2.69, 2.69, 2.69, 2.69, 2.69, 2.69, 2.69, 2.69, 2.69, 2.69, 2.69]}, "next_atom_beyond_those_A": 3.8, "Voronoi_volume_A3": 13.7}, "nearest_atom_to_that_site_now_A": 2.62, "W_to_that_A": 2.65, "over_the_lowest_form_eV": {"r²SCAN": 0.16}}], "lowest_form_over_the_lowest_state_of_W_here_eV": {"r²SCAN": 1.73, "PBEsol": 1.96, "RPBE": 1.62}, "main_hops": [{"hop": 1, "between_forms": ["C", "C"], "atoms_that_move_A": [["W", 2.61]], "W_at_the_top": {"neighbours_A": {"Rh": [2.43, 2.43, 2.43, 2.43, 2.89, 2.89, 2.91, 2.91]}, "next_atom_beyond_those_A": 3.53, "Voronoi_volume_A3": 16.9, "Bader_charge_e": 1.17}, "top_over_its_two_ends_eV": {"r²SCAN": [2.28, 2.28]}, "top_over_the_lowest_form_eV": {"r²SCAN": 2.44}}], "lowest_route_in_any_direction": {"hops_in_a_repeat": 4, "repeat_A": 2.69, "highest_hop": 1, "migration_barrier_eV": {"r²SCAN": 2.44, "PBEsol": 2.48, "RPBE": 2.28}}}, {"defect": "W as an interstitial, or on a site beside an interstitial Rh atom", "not_calculated": "The learned potential put this defect's forms, and any routes that it found, over 1 eV above another's."}], "at_the_interface": [{"defect": "W on a site", "searched": {"PET-MAD": {"starts": 28, "forms": 12}, "r²SCAN": {"forms": 6}}, "forms": [{"form": "A", "W": {"height_A": -3.32, "neighbours_A": {"Rh": [2.64, 2.64, 2.65, 2.65, 2.66, 2.67, 2.67, 2.68, 2.68, 2.72, 2.76, 2.78]}, "next_atom_beyond_those_A": 3.8, "Voronoi_volume_A3": 13.6, "from_the_nearest_Rh_site_A": 0.01, "Bader_charge_e": 1.15}, "over_the_lowest_form_eV": {"r²SCAN": 0.0}}, {"form": "B", "W": {"height_A": -3.31, "neighbours_A": {"Rh": [2.63, 2.65, 2.66, 2.67, 2.67, 2.67, 2.68, 2.7, 2.71, 2.73, 2.74, 2.77]}, "next_atom_beyond_those_A": 3.79, "Voronoi_volume_A3": 13.7, "from_the_nearest_Rh_site_A": 0.01, "Bader_charge_e": 1.14}, "over_the_lowest_form_eV": {"r²SCAN": 0.03}}, {"form": "C", "W": {"height_A": -3.35, "neighbours_A": {"Rh": [2.63, 2.63, 2.66, 2.66, 2.66, 2.66, 2.67, 2.67, 2.69, 2.7, 2.74, 2.8]}, "next_atom_beyond_those_A": 3.77, "Voronoi_volume_A3": 13.6, "from_the_nearest_Rh_site_A": 0.01, "Bader_charge_e": 1.14}, "over_the_lowest_form_eV": {"r²SCAN": 0.06}}], "lowest_form_over_the_lowest_state_of_W_here_eV": {"r²SCAN": 0.0, "PBEsol": 0.0, "RPBE": 0.0}}, {"defect": "W in place of Rh, with one Rh vacancy", "searched": {"PET-MAD": {"starts": 292, "forms": 266, "paths": 285}, "r²SCAN": {"forms": 26, "paths": 5, "further_tops_looked_at": 3}}, "forms": [{"form": "A", "W": {"height_A": -3.34, "neighbours_A": {"Rh": [2.61, 2.65, 2.66, 2.66, 2.67, 2.67, 2.68, 2.68, 2.7, 2.72, 2.74, 2.74]}, "next_atom_beyond_those_A": 3.75, "Voronoi_volume_A3": 13.6, "from_the_nearest_Rh_site_A": 0.04, "Bader_charge_e": 1.17}, "emptiest_Rh_site_before_it_was_emptied": {"height_A": -3.35, "neighbours_A": {"Rh": [2.65, 2.65, 2.66, 2.68, 2.68, 2.68, 2.69, 2.7, 2.71, 2.71, 2.76, 2.79]}, "next_atom_beyond_those_A": 3.76, "Voronoi_volume_A3": 13.9}, "nearest_atom_to_that_site_now_A": 2.48, "W_to_that_A": 5.37, "over_the_lowest_form_eV": {"r²SCAN": 0.0}}, {"form": "B", "W": {"height_A": -3.3, "neighbours_A": {"Rh": [2.64, 2.64, 2.66, 2.66, 2.66, 2.67, 2.68, 2.7, 2.71, 2.72, 2.75, 2.76]}, "next_atom_beyond_those_A": 3.76, "Voronoi_volume_A3": 13.7, "from_the_nearest_Rh_site_A": 0.06, "Bader_charge_e": 1.14}, "emptiest_Rh_site_before_it_was_emptied": {"height_A": -1.18, "neighbours_A": {"Ti": [2.34], "Rh": [2.65, 2.65, 2.65, 2.66, 2.68, 2.69, 2.7, 2.71, 2.73]}, "next_atom_beyond_those_A": 3.4, "Voronoi_volume_A3": 14.0}, "nearest_atom_to_that_site_now_A": 2.13, "W_to_that_A": 4.58, "over_the_lowest_form_eV": {"r²SCAN": 0.07}}, {"form": "C", "W": {"height_A": -3.3, "neighbours_A": {"Rh": [2.64, 2.65, 2.66, 2.67, 2.67, 2.67, 2.67, 2.69, 2.7, 2.73, 2.75, 2.75]}, "next_atom_beyond_those_A": 3.71, "Voronoi_volume_A3": 13.7, "from_the_nearest_Rh_site_A": 0.08, "Bader_charge_e": 1.14}, "emptiest_Rh_site_before_it_was_emptied": {"height_A": -1.18, "neighbours_A": {"Ti": [2.34], "Rh": [2.65, 2.65, 2.65, 2.66, 2.68, 2.69, 2.7, 2.71, 2.73]}, "next_atom_beyond_those_A": 3.4, "Voronoi_volume_A3": 14.0}, "nearest_atom_to_that_site_now_A": 2.14, "W_to_that_A": 4.74, "over_the_lowest_form_eV": {"r²SCAN": 0.08}}, {"form": "D", "W": {"height_A": -3.32, "neighbours_A": {"Rh": [2.6, 2.62, 2.62, 2.64, 2.67, 2.67, 2.68, 2.69, 2.73, 2.73, 2.77]}, "next_atom_beyond_those_A": 3.75, "Voronoi_volume_A3": 14.6, "from_the_nearest_Rh_site_A": 0.01, "Bader_charge_e": 1.14}, "emptiest_Rh_site_before_it_was_emptied": {"height_A": -3.33, "neighbours_A": {"Rh": [2.66, 2.67, 2.67, 2.67, 2.67, 2.69, 2.69, 2.69, 2.7, 2.73, 2.77, 2.79]}, "next_atom_beyond_those_A": 3.79, "Voronoi_volume_A3": 13.9}, "nearest_atom_to_that_site_now_A": 2.61, "W_to_that_A": 2.66, "over_the_lowest_form_eV": {"r²SCAN": 0.29}}, {"form": "E", "W": {"height_A": -3.32, "neighbours_A": {"Rh": [2.62, 2.63, 2.64, 2.64, 2.65, 2.66, 2.66, 2.67, 2.72, 2.72, 2.79]}, "next_atom_beyond_those_A": 3.77, "Voronoi_volume_A3": 14.5, "from_the_nearest_Rh_site_A": 0.02, "Bader_charge_e": 1.14}, "emptiest_Rh_site_before_it_was_emptied": {"height_A": -3.33, "neighbours_A": {"Rh": [2.66, 2.67, 2.67, 2.67, 2.67, 2.69, 2.69, 2.69, 2.7, 2.73, 2.77, 2.79]}, "next_atom_beyond_those_A": 3.79, "Voronoi_volume_A3": 13.9}, "nearest_atom_to_that_site_now_A": 2.58, "W_to_that_A": 2.67, "over_the_lowest_form_eV": {"r²SCAN": 0.29}}], "lowest_form_over_the_lowest_state_of_W_here_eV": {"r²SCAN": 1.39, "PBEsol": 1.63, "RPBE": 1.32}, "main_hops": [{"hop": 1, "between_forms": ["one that isn't listed", "one that isn't listed"], "atoms_that_move_A": [["Rh", 2.82]], "Rh_at_the_top": {"height_A": -1.02, "neighbours_A": {"Ti": [2.27], "Rh": [2.5, 2.52], "W": [2.57]}, "next_atom_beyond_those_A": 2.9, "Voronoi_volume_A3": 17.2, "Bader_charge_e": -0.66}, "top_over_the_lowest_form_eV": {"r²SCAN": 2.37}}, {"hop": 2, "between_forms": ["one that isn't listed", "one that isn't listed"], "atoms_that_move_A": [["W", 2.63]], "W_at_the_top": {"height_A": -3.34, "neighbours_A": {"Rh": [2.41, 2.44, 2.49, 2.53, 2.7, 2.86, 2.88, 3.0]}, "next_atom_beyond_those_A": 3.45, "Voronoi_volume_A3": 17.0, "Bader_charge_e": 1.11}, "top_over_the_lowest_form_eV": {"r²SCAN": 2.41}}, {"hop": 3, "between_forms": ["E", "D"], "atoms_that_move_A": [["W", 2.66]], "W_at_the_top": {"height_A": -3.31, "neighbours_A": {"Rh": [2.43, 2.43, 2.45, 2.52, 2.88, 2.89, 2.9, 2.97]}, "next_atom_beyond_those_A": 3.48, "Voronoi_volume_A3": 17.2, "Bader_charge_e": 1.1}, "top_over_its_two_ends_eV": {"r²SCAN": [2.16, 2.16]}, "top_over_the_lowest_form_eV": {"r²SCAN": 2.44}}], "lowest_route_along_[-101]": {"hops_in_a_repeat": 16, "repeat_A": {"[-101]": 5.38, "[1-21]": 9.31}, "highest_hop": 3, "migration_barrier_eV": {"r²SCAN": 2.44, "PBEsol": 2.44, "RPBE": 2.28}}, "lowest_route_along_[1-21]": {"hops_in_a_repeat": 16, "repeat_A": {"[-101]": 5.38, "[1-21]": 9.31}, "highest_hop": 3, "migration_barrier_eV": {"r²SCAN": 2.44, "PBEsol": 2.44, "RPBE": 2.28}}}, {"defect": "W as an interstitial, or on a site beside an interstitial Rh atom", "not_calculated": "The learned potential put this defect's forms, and any routes that it found, over 1 eV above another's."}], "result": {"in the perfect crystal": {"carried_in_r²SCAN_by": "W in place of Rh, with one Rh vacancy", "activation_energy_eV": {"r²SCAN": 4.17, "PBEsol": 4.44, "RPBE": 3.9}}, "along [-101]": {"carried_in_r²SCAN_by": "W in place of Rh, with one Rh vacancy", "activation_energy_eV": {"r²SCAN": 3.83, "PBEsol": 4.07, "RPBE": 3.59}}, "along [1-21]": {"carried_in_r²SCAN_by": "W in place of Rh, with one Rh vacancy", "activation_energy_eV": {"r²SCAN": 3.83, "PBEsol": 4.07, "RPBE": 3.59}}, "segregation_energy_eV_negative_if_bound": {"r²SCAN": 0.26, "PBEsol": 0.18, "RPBE": 0.21}, "easiest_top_over_the_lowest_state_in_the_perfect_crystal_eV": {"r²SCAN": 4.09, "PBEsol": 4.25, "RPBE": 3.8}, "easiest_direction_less_the_perfect_crystal_eV": {"r²SCAN": -0.34, "PBEsol": -0.36, "RPBE": -0.31}, "agreement": "The methods agree on the sign. In r²SCAN, PBEsol and RPBE the activation energy is lower along the interface. They span 0.05 eV, or 14% of the largest.", "with_the_segregation_energy_counted": {"about": "That difference plus the segregation energy is the change in the activation energy of the flux of W, while it's dilute and in equilibrium with the perfect crystal. A strongly bound one soon fills its sites, and then gains less.", "easiest_direction_less_the_perfect_crystal_eV": {"r²SCAN": -0.08, "PBEsol": -0.19, "RPBE": -0.1}, "agreement": "The methods agree on the sign. In r²SCAN, PBEsol and RPBE that flux has a lower activation energy along the interface. They span 0.11 eV, or 58% of the largest."}, "log10_rates": {"about": "The common logarithm of (kT/h) exp(−E/kT), per second, with that activation energy as E. The prefactor is assumed, and entropies and correlation are left out, so it may be off by a few powers of ten.", "at_100_C": {"easiest direction": {"r²SCAN": -38.8, "PBEsol": -42.1, "RPBE": -35.6, "spread": 6.5}, "perfect crystal": {"r²SCAN": -43.4, "PBEsol": -47.1, "RPBE": -39.8, "spread": 7.3}}, "at_400_C": {"easiest direction": {"r²SCAN": -15.5, "PBEsol": -17.3, "RPBE": -13.7, "spread": 3.6}, "perfect crystal": {"r²SCAN": -18.1, "PBEsol": -20.1, "RPBE": -16.1, "spread": 4.0}}}}, "structures": {"of": "W in place of Rh, with one Rh vacancy, at the interface, relaxed in r²SCAN", "cell_A": [[10.7495, 0.0, 0.0], [-5.3747, 9.3093, 0.0], [5.3747, -3.1031, 22.6404]], "interface_at_z_A": 11.32, "symbols": "N N N N N N N N N N N N N Ti Ti Ti Ti Ti Ti Ti Ti Ti Ti Ti Ti Ti Rh Rh Rh Rh Rh Rh Rh Rh Rh Rh Rh Rh Rh Rh Rh Rh Ti Ti Ti Ti Ti Ti Ti Ti Ti Ti Ti Ti Ti N N N N N N N N N N N N N Ti Ti Ti Ti Ti Ti Ti Ti Ti Ti Ti Ti Ti N N N N N N N N N N N N N Ti Ti Ti Ti Ti Ti Ti Ti Ti Ti Ti Ti Ti Rh Rh Rh Rh Rh Rh Rh Rh Rh Rh Rh Rh Rh Rh Rh Rh Rh Rh Rh Rh Rh Rh Rh Rh Rh Rh Rh Rh Rh Rh Rh Rh Rh Rh Rh Rh Rh Rh Rh Rh Rh Rh Rh Rh Rh Rh Rh Rh Rh Rh Rh Rh Rh Rh Rh Rh Rh Rh Rh Rh Rh Rh Rh Rh Rh Rh Rh Rh Rh Rh Rh Rh Rh Rh Rh Rh Rh Rh W", "lowest_form_A": [[9.93, 3.37, 18.46], [12.0, 1.18, 18.49], [2.04, 4.05, 18.47], [14.06, -0.97, 18.46], [4.16, 1.89, 18.52], [4.92, 4.77, 18.52], [-0.01, 6.21, 18.44], [6.21, -0.24, 18.47], [7.03, 2.67, 18.52], [7.85, 5.52, 18.47], [8.24, -2.38, 18.46], [9.1, 0.5, 18.49], [11.13, -1.67, 18.49], [8.7, 2.19, 19.66], [10.74, 0.0, 19.64], [11.54, 2.84, 19.67], [12.8, -2.11, 19.67], [2.91, 0.68, 19.66], [3.64, 3.53, 19.66], [9.51, 5.06, 19.66], [4.99, -1.45, 19.66], [5.87, 1.4, 19.66], [6.59, 4.39, 19.66], [1.61, 5.72, 19.66], [7.88, -0.72, 19.67], [4.5, 6.45, 19.66], [-0.01, 6.21, 21.76], [3.95, -0.75, 21.79], [2.63, 1.65, 21.8], [1.39, 3.95, 21.79], [2.73, 6.26, 21.79], [6.63, -0.76, 21.79], [5.28, 1.58, 21.92], [4.09, 3.95, 21.92], [5.47, 6.21, 21.8], [9.43, -0.79, 21.76], [8.0, 1.46, 21.8], [6.73, 3.8, 21.92], [8.09, 6.13, 21.79], [12.08, -0.73, 21.76], [10.71, 1.54, 21.76], [9.42, 3.81, 21.79], [7.39, 7.13, 12.4], [9.48, 4.93, 12.4], [4.84, -1.39, 12.4], [0.85, 2.86, 12.38], [1.69, 5.8, 12.32], [7.81, -0.68, 12.39], [2.84, 0.72, 12.4], [3.74, 3.59, 12.38], [4.55, 6.47, 12.38], [10.73, -0.0, 12.41], [5.75, 1.46, 12.41], [6.59, 4.26, 12.4], [8.67, 2.11, 12.38], [-1.69, 6.65, 13.54], [0.43, 4.56, 13.51], [1.19, 7.42, 13.52], [2.49, 2.39, 13.58], [3.29, 5.27, 13.56], [9.47, -1.17, 13.56], [4.51, 0.25, 13.59], [5.36, 3.11, 13.61], [6.17, 5.95, 13.59], [12.38, -0.5, 13.57], [7.41, 0.98, 13.59], [8.25, 3.8, 13.59], [10.34, 1.68, 13.56], [7.83, 5.48, 14.78], [9.92, 3.34, 14.77], [-0.02, 6.21, 14.73], [11.98, 1.19, 14.79], [2.06, 4.07, 14.75], [2.87, 6.94, 14.76], [3.28, -0.96, 14.78], [4.12, 1.91, 14.78], [4.93, 4.78, 14.78], [11.13, -1.67, 14.79], [6.18, -0.23, 14.77], [7.02, 2.64, 14.79], [9.08, 0.49, 14.79], [9.5, 5.02, 16.01], [11.58, 2.87, 16.02], [1.64, 5.74, 16.0], [2.88, 0.71, 16.03], [3.7, 3.58, 16.04], [4.52, 6.45, 16.03], [4.95, -1.43, 16.01], [5.78, 1.44, 16.04], [6.59, 4.3, 16.04], [12.8, -2.15, 16.02], [7.84, -0.7, 16.02], [8.68, 2.16, 16.03], [10.74, 0.0, 16.03], [8.26, 3.83, 17.28], [10.34, 1.68, 17.26], [0.41, 4.54, 17.27], [12.39, -0.49, 17.27], [2.47, 2.38, 17.28], [3.29, 5.25, 17.28], [9.09, 6.68, 17.27], [4.54, 0.24, 17.29], [5.36, 3.11, 17.31], [6.18, 5.98, 17.28], [6.6, -1.9, 17.27], [7.44, 0.97, 17.28], [9.49, -1.18, 17.26], [-4.02, 8.57, 1.43], [-0.02, 1.55, 1.42], [-1.38, 3.88, 1.44], [-2.68, 6.25, 1.45], [-1.32, 8.58, 1.45], [2.68, 1.57, 1.41], [1.31, 3.86, 1.45], [0.01, 6.21, 1.48], [1.39, 8.51, 1.44], [5.4, 1.56, 1.41], [4.03, 3.87, 1.41], [2.72, 6.18, 1.45], [4.06, 8.52, 1.43], [8.08, 1.54, 1.4], [6.71, 3.9, 1.41], [5.39, 6.22, 1.42], [-2.67, 7.79, 3.62], [1.35, 0.8, 3.6], [0.0, 3.1, 3.63], [-1.34, 5.43, 3.61], [0.02, 7.77, 3.63], [4.05, 0.8, 3.62], [2.7, 3.11, 3.63], [1.36, 5.42, 3.64], [2.71, 7.76, 3.63], [6.75, 0.79, 3.59], [5.39, 3.11, 3.62], [4.06, 5.43, 3.62], [5.4, 7.77, 3.62], [9.42, 0.78, 3.62], [8.06, 3.1, 3.62], [6.74, 5.44, 3.62], [-1.32, 7.01, 5.81], [2.72, 0.01, 5.83], [1.36, 2.35, 5.85], [0.02, 4.65, 5.82], [1.38, 6.97, 5.8], [5.39, 0.0, 5.83], [4.04, 2.34, 5.82], [2.69, 4.64, 5.84], [4.06, 6.99, 5.81], [8.09, 0.02, 5.8], [6.74, 2.34, 5.81], [5.39, 4.66, 5.82], [6.73, 7.0, 5.81], [10.78, 0.02, 5.81], [9.44, 2.34, 5.83], [8.08, 4.68, 5.8], [0.04, 6.22, 7.93], [2.75, 1.55, 8.02], [4.05, 3.85, 8.0], [2.72, 6.17, 7.96], [6.77, -0.76, 7.98], [5.41, 1.55, 8.0], [5.4, 6.2, 8.01], [9.45, -0.78, 8.01], [8.08, 1.58, 8.01], [6.72, 3.9, 8.0], [8.09, 6.26, 7.98], [12.16, -0.75, 8.01], [10.77, 1.57, 8.02], [9.4, 3.91, 7.98], [1.34, 5.26, 10.01], [0.15, 7.7, 10.15], [4.15, 0.76, 10.26], [2.65, 3.06, 10.24], [4.02, 5.36, 10.24], [2.78, 7.65, 10.25], [6.82, 0.76, 10.28], [5.4, 3.09, 10.3], [6.75, 5.5, 10.27], [5.45, 7.77, 10.3], [9.43, 0.72, 10.3], [8.06, 3.18, 10.26], [-1.29, 5.5, 10.15], [-2.59, 7.83, 10.25], [1.35, 0.79, 10.3], [-0.07, 3.09, 10.24], [4.1, -0.75, 7.98]], "top_of_the_easiest_route_A": [[9.93, 3.37, 18.46], [12.0, 1.18, 18.49], [2.04, 4.05, 18.47], [14.06, -0.97, 18.46], [4.16, 1.89, 18.52], [4.92, 4.77, 18.52], [-0.01, 6.21, 18.44], [6.21, -0.24, 18.47], [7.03, 2.67, 18.52], [7.85, 5.52, 18.47], [8.24, -2.38, 18.46], [9.1, 0.5, 18.49], [11.13, -1.67, 18.49], [8.7, 2.19, 19.66], [10.74, 0.0, 19.64], [11.54, 2.84, 19.67], [12.8, -2.11, 19.67], [2.91, 0.68, 19.66], [3.64, 3.53, 19.66], [9.51, 5.06, 19.66], [4.99, -1.45, 19.66], [5.87, 1.4, 19.66], [6.59, 4.39, 19.66], [1.61, 5.72, 19.66], [7.88, -0.72, 19.67], [4.5, 6.45, 19.66], [-0.01, 6.21, 21.76], [3.95, -0.75, 21.79], [2.63, 1.65, 21.8], [1.39, 3.95, 21.79], [2.73, 6.26, 21.79], [6.63, -0.76, 21.79], [5.28, 1.58, 21.92], [4.09, 3.95, 21.92], [5.47, 6.21, 21.8], [9.43, -0.79, 21.76], [8.0, 1.46, 21.8], [6.73, 3.8, 21.92], [8.09, 6.13, 21.79], [12.08, -0.73, 21.76], [10.71, 1.54, 21.76], [9.42, 3.81, 21.79], [7.43, 7.14, 12.39], [9.52, 4.92, 12.4], [4.88, -1.42, 12.39], [0.87, 2.86, 12.38], [1.71, 5.79, 12.4], [7.83, -0.67, 12.38], [2.87, 0.73, 12.34], [3.76, 3.61, 12.4], [4.57, 6.47, 12.36], [10.75, 0.0, 12.41], [5.76, 1.46, 12.41], [6.64, 4.29, 12.45], [8.69, 2.11, 12.4], [-1.66, 6.65, 13.54], [0.45, 4.55, 13.54], [1.21, 7.43, 13.54], [2.51, 2.39, 13.57], [3.32, 5.27, 13.57], [9.49, -1.17, 13.56], [4.53, 0.25, 13.56], [5.38, 3.11, 13.61], [6.19, 5.96, 13.6], [12.4, -0.49, 13.56], [7.43, 0.98, 13.6], [8.27, 3.8, 13.61], [10.37, 1.68, 13.57], [7.85, 5.49, 14.78], [9.94, 3.34, 14.78], [-0.0, 6.21, 14.75], [12.0, 1.19, 14.78], [2.08, 4.06, 14.76], [2.89, 6.94, 14.77], [3.3, -0.95, 14.77], [4.14, 1.91, 14.77], [4.95, 4.78, 14.78], [11.15, -1.67, 14.79], [6.19, -0.23, 14.76], [7.02, 2.64, 14.8], [9.1, 0.5, 14.8], [9.51, 5.02, 16.02], [11.59, 2.87, 16.02], [1.65, 5.74, 16.01], [2.9, 0.71, 16.03], [3.72, 3.58, 16.04], [4.53, 6.45, 16.03], [4.96, -1.43, 16.01], [5.78, 1.44, 16.04], [6.6, 4.3, 16.05], [12.81, -2.15, 16.02], [7.85, -0.7, 16.02], [8.69, 2.16, 16.04], [10.75, 0.01, 16.02], [8.27, 3.83, 17.29], [10.34, 1.68, 17.27], [0.42, 4.54, 17.27], [12.4, -0.48, 17.26], [2.48, 2.38, 17.28], [3.29, 5.25, 17.28], [9.09, 6.68, 17.27], [4.55, 0.24, 17.28], [5.37, 3.11, 17.32], [6.18, 5.98, 17.28], [6.6, -1.9, 17.27], [7.45, 0.97, 17.28], [9.49, -1.18, 17.26], [-4.04, 8.56, 1.42], [-0.04, 1.55, 1.42], [-1.41, 3.88, 1.45], [-2.71, 6.25, 1.44], [-1.34, 8.57, 1.44], [2.65, 1.56, 1.4], [1.28, 3.87, 1.43], [-0.0, 6.22, 1.49], [1.38, 8.52, 1.44], [5.38, 1.56, 1.41], [4.01, 3.87, 1.41], [2.71, 6.18, 1.45], [4.04, 8.53, 1.43], [8.05, 1.54, 1.41], [6.69, 3.9, 1.41], [5.38, 6.23, 1.41], [-2.7, 7.78, 3.62], [1.32, 0.79, 3.61], [-0.04, 3.11, 3.62], [-1.38, 5.44, 3.62], [-0.0, 7.77, 3.63], [4.02, 0.78, 3.58], [2.65, 3.12, 3.57], [1.33, 5.43, 3.63], [2.69, 7.76, 3.63], [6.7, 0.8, 3.63], [5.35, 3.1, 3.61], [4.03, 5.42, 3.63], [5.37, 7.76, 3.62], [9.38, 0.78, 3.62], [8.02, 3.11, 3.63], [6.7, 5.43, 3.62], [-1.36, 7.0, 5.79], [2.67, -0.02, 5.78], [1.28, 2.34, 5.78], [-0.02, 4.67, 5.79], [1.34, 6.99, 5.79], [5.36, 0.02, 5.81], [3.94, 2.3, 5.75], [2.67, 4.64, 5.81], [4.02, 6.98, 5.82], [8.05, 0.03, 5.82], [6.63, 2.32, 5.92], [5.3, 4.63, 5.89], [6.69, 6.97, 5.81], [10.72, 0.01, 5.82], [9.35, 2.35, 5.82], [8.03, 4.67, 5.8], [0.02, 6.24, 7.94], [4.09, -0.7, 7.95], [2.59, 1.51, 7.94], [1.36, 3.86, 7.95], [2.69, 6.18, 7.97], [6.76, -0.74, 7.97], [5.34, 6.19, 8.02], [9.4, -0.77, 8.02], [8.01, 1.58, 8.04], [6.79, 3.98, 8.06], [8.07, 6.3, 7.98], [12.08, -0.79, 8.02], [10.67, 1.58, 8.02], [9.41, 3.93, 7.98], [1.34, 5.39, 10.12], [0.12, 7.79, 10.13], [4.19, 0.85, 10.13], [2.71, 3.08, 10.19], [4.03, 5.36, 10.21], [2.78, 7.68, 10.26], [6.82, 0.77, 10.29], [5.47, 3.16, 10.38], [6.73, 5.55, 10.3], [5.44, 7.81, 10.31], [9.44, 0.77, 10.31], [8.09, 3.21, 10.31], [-1.32, 5.57, 10.16], [-2.6, 7.92, 10.26], [1.33, 0.83, 10.3], [-0.05, 3.14, 10.23], [4.7, 2.75, 8.01]]}, "notes_on_the_results": {"doubts": ["For W in place of Rh, with one Rh vacancy, at the interface: the host can rebuild around it into a structure that is 0.62 eV lower in r²SCAN, at the relaxations' settings. That was set aside, so its forms here are only metastable, and a route through rebuilt ones might have a lower top."]}, "run_times": ["search for forms and paths on the learned potential PET-MAD, 15 runs (107 to 187 atoms): 3 to 2,381 s each on 8 vCPUs (AMD EPYC, Intel Xeon).", "search for forms and paths on the learned potential PET-MAD, 2 runs (186 to 188 atoms): 3,515 to 10,013 s each on 16 vCPUs (AMD EPYC, Intel Xeon).", "r²SCAN relaxations of forms, paths and saddles in the DFT code, 37 runs (186 to 187 atoms): 320 to 3,128 s each on 16 vCPUs (AMD EPYC, AMD EPYC 9755, Intel Xeon, Intel Xeon 6975P-C, Intel Xeon Platinum 8488C).", "r²SCAN single point, with a search for lower electronic states, in the DFT code, 13 runs (108 to 187 atoms): 38 to 93 s each on one H100.", "PBEsol stresses of the perfect crystal, for its lattice, in the DFT code (1 atoms): 6 s on 16 vCPUs (AMD EPYC).", "PBEsol single point, with a search for lower electronic states, in the DFT code, 9 runs (107 to 187 atoms): 22 to 57 s each on one H100.", "RPBE stresses of the perfect crystal, for its lattice, in the DFT code (1 atoms): 5 s on 16 vCPUs (AMD EPYC).", "RPBE single point, with a search for lower electronic states, in the DFT code, 10 runs (107 to 187 atoms): 24 to 75 s each on one H100.", "r²SCAN single point, with a search for lower electronic states, in the DFT code (187 atoms): 116 s on one H200.", "PBEsol single point, with a search for lower electronic states, in the DFT code, 2 runs (108 to 187 atoms): 21 to 75 s each on one H200.", "r²SCAN relaxations of forms, paths and saddles in the DFT code, 5 runs (107 to 108 atoms): 242 to 869 s each on 8 vCPUs (AMD EPYC, Intel Xeon).", "r²SCAN single point, with a search for lower electronic states, in the DFT code, 4 runs (107 atoms): 308 to 696 s each on 16 vCPUs (AMD EPYC, AMD EPYC 9755).", "RPBE single point, with a search for lower electronic states, in the DFT code (108 atoms): 22 s on one H200."]}